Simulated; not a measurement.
{"formula": "Ni4TiS4", "space_group": "I-42m", "property": "band gap", "method": {"name": "HSE06, without phonons or spin–orbit coupling", "program": "dft", "known_error": "In our tests on 44 magnetic insulators of 3d metals, HSE06 missed the measured gap, mostly an edge of absorption, by 0.7 eV on average, and was usually too wide."}, "notes": ["Whether the gap is direct is judged in the zone of the magnetic cell, which is twice as large as the crystal's primitive cell and folds its bands.", "HSE06 can open a false gap in a magnetic chalcogenide, pnictide or intermetallic compound of V, Cr, Fe, Co or Ni that is really a metal, or make a real gap far too wide: in one of our tests three times the measured one."], "caution": "The crystal's structure or ground state is in some doubt; see the notes after the results.", "values": {"band_gap_eV": 1.09, "gap_type": "direct", "least_direct_gap_eV": 1.09, "sizes_of_the_largest_moments_within_atomic_spheres_μB": {"Ni": 0.88, "Ti": 0.13}}, "structure": {"cell": {"a": 5.21, "c": 10.286}, "sites": [["Ni", "4c", 0, 0.5, 0], ["Ni", "4e", 0, 0, 0.2549], ["Ti", "2a", 0, 0, 0], ["S", "8i", 0.2454, 0.2454, 0.372]], "relaxed_in": "r²SCAN", "starting_structure": "a calculated one from the Alexandria database"}, "ground_state": {"method": "r²SCAN", "program": "dft", "energy_above_hull_meV_per_atom": 131, "band_gap_eV": 0.0, "magnetic_order": "antiferromagnetic", "kind_of_order_is_decided_in_this_method": false}, "notes_on_the_results": {"notes": ["The structure was relaxed as a metal's, since r²SCAN leaves it no gap.", "The remaining notes are on the crystal's structure and ground state.", "The magnetic order is undecided, since the lowest states are too close to rank with confidence. DFT often gives a metal weak moments that the real one lacks, so this one's may not be real."]}, "run_times": {"this_property": ["HSE06 single point with band energies, 2 runs (18 atoms, 75 k-points, spin-polarised): 2.0 min (bands at 5 k-points) and 2.5 min (bands at 13 k-points) on 16 vCPUs (AMD EPYC)."]}}